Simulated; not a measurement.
{"formula": "C20H15ClN2O", "space_group": "P-1", "property": "relaxed structure and formation energy", "method": {"name": "r²SCAN+rVV10", "program": "dft", "known_error": "On molecular and organic crystals with hydrogen in our tests, none with a Hubbard U, it put 14 formation energies 0.1 eV per atom below their measured enthalpies, and made volumes 5% too small, on average. Its competing phases and elements may have used any of our builds. Put on one zero, their energies agreed within 0.13 meV per atom in nine of ten, but about one magnetic run in fifty ended in another state."}, "notes": ["The hull is built from a list of measured and predicted phases of these elements, in the same method. Most of those were relaxed by a learned potential and then loosely by DFT, which in a few left the potential's cell as it was.", "The formation energy leaves out zero-point energy, which matters with so much hydrogen, and in our tests those of compounds rich in N–H bonds lay 0.06 to 0.19 eV per atom below their measured enthalpies.", "The cohesive energy is relative to free atoms, and not to free molecules.", "An organic compound can lie far above the hull and still keep, since its bonds change only over high barriers.", "The groups are judged by their atoms' distances, and leave out bonds to metals.", "A label such as C1 counts that element's sites, in the structure's order.", "The formation energy is relative to graphite, H₂ molecules, O₂ molecules, N₂ molecules and Cl₂ molecules.", "Our list of phases has no other structure of this formula, so none was compared."], "caution": "Some of these results are doubtful; see the notes after them.", "values": {"formation_energy_eV_per_atom": -0.095, "energy_above_hull_meV_per_atom": 184, "cohesive_energy_eV_per_atom": 5.3, "band_gap_eV": 1.83, "gap_is_direct": true, "least_direct_gap_eV": 1.83, "density_g_per_cm3": 1.46, "volume_Å3_per_atom": 9.74, "magnetic_order": "none", "covalent_groups_of_non_metals_per_formula_unit": {"C20H15N2O": 1}, "dimensions_of_bonding": 0, "is_polar": false, "nearest_neighbours_Å": {"H–N": 1.02, "C–H": 1.08, "C–O": 1.22, "C–N": 1.35, "C–C": 1.37, "H–Cl": 1.98}, "neighbours": {"C1, C3 and C12": "1 N at 1.35 to 1.39 Å and 2 C at 1.41 to 1.43 Å", "C2": "1 O at 1.22 Å, 1 N at 1.39 Å and 1 C at 1.49 Å", "C4, C7 and C9": "3 C at 1.40 to 1.49 Å", "C5, C6, C8, C10, C11, C13, C14, C15, C16, C17, C18, C19 and C20": "1 H at 1.08 to 1.09 Å and 2 C at 1.37 to 1.42 Å (C–C–C 119 to 121°)", "H1, H2, H4, H6, H7, H8, H9, H10, H11, H12, H13, H14 and H15": "1 C at 1.08 to 1.09 Å", "H3": "1 N at 1.02 Å, facing 1 Cl at 2.28 Å (N–H···Cl 152°)", "H5": "1 N at 1.05 Å, facing 1 Cl at 1.98 Å (N–H···Cl 172°)", "O": "1 C at 1.22 Å", "N1 and N2": "1 H at 1.02 to 1.05 Å and 2 C at 1.35 to 1.39 Å (C–N–C 124 to 125°)", "Cl": "1 H at 1.98 Å"}, "lowest_mixture_of_other_formulas": [{"formula": "C", "share_of_atoms": 0.474}, {"formula": "CH4", "space_group": "I-43m", "share_of_atoms": 0.192, "formation_energy_eV_per_atom": -0.258, "structure_is_from": "the Materials Project"}, {"formula": "NH3·H2O", "space_group": "Pbca", "share_of_atoms": 0.179, "formation_energy_eV_per_atom": -0.675}, {"formula": "NH4Cl", "space_group": "P-43m", "share_of_atoms": 0.154, "formation_energy_eV_per_atom": -0.706, "structure_is_from": "the Materials Project"}], "energy_above_that_mixture_meV_per_atom": 184}, "structure": {"cell": {"a": 8.826, "b": 8.867, "c": 10.777, "alpha": 77.82, "beta": 67.13, "gamma": 85.99}, "sites": [["C", "2i", 0.0071, 0.3546, 0.126], ["C", "2i", 0.0098, 0.7122, 0.4014], ["C", "2i", 0.0252, 0.4261, 0.7615], ["C", "2i", 0.0788, 0.4678, 0.1637], ["C", "2i", 0.1007, 0.8369, 0.5445], ["C", "2i", 0.105, 0.2435, 0.0551], ["C", "2i", 0.1195, 0.8254, 0.412], ["C", "2i", 0.199, 0.9377, 0.564], ["C", "2i", 0.1965, 0.4333, 0.7255], ["C", "2i", 0.2364, 0.9188, 0.2988], ["C", "2i", 0.2507, 0.4631, 0.1297], ["C", "2i", 0.261, 0.5514, 0.7636], ["C", "2i", 0.2711, 0.2437, 0.024], ["C", "2i", 0.3073, 0.3233, 0.6622], ["C", "2i", 0.3162, 0.0295, 0.4506], ["C", "2i", 0.3339, 0.0204, 0.3185], ["C", "2i", 0.3441, 0.3539, 0.0616], ["C", "2i", 0.4315, 0.5653, 0.7282], ["C", "2i", 0.4648, 0.5394, 0.3395], ["C", "2i", 0.4722, 0.3366, 0.6306], ["H", "2i", 0.0055, 0.7674, 0.6304], ["H", "2i", 0.047, 0.1581, 0.0285], ["H", "2i", 0.1486, 0.7387, 0.1903], ["H", "2i", 0.1833, 0.9459, 0.6674], ["H", "2i", 0.2064, 0.7277, 0.8726], ["H", "2i", 0.2534, 0.9153, 0.1941], ["H", "2i", 0.259, 0.2289, 0.639], ["H", "2i", 0.3073, 0.5453, 0.1602], ["H", "2i", 0.346, 0.1561, 0.9722], ["H", "2i", 0.333, 0.5256, 0.3719], ["H", "2i", 0.3941, 0.1083, 0.4647], ["H", "2i", 0.4269, 0.0893, 0.2297], ["H", "2i", 0.475, 0.3475, 0.0389], ["H", "2i", 0.444, 0.7472, 0.4192], ["H", "2i", 0.4772, 0.6589, 0.755], ["O", "2i", 0.1021, 0.3563, 0.4983], ["N", "2i", 0.0468, 0.6869, 0.2701], ["N", "2i", 0.1577, 0.6492, 0.8367], ["Cl", "2i", 0.2806, 0.8587, 0.9671]], "relaxed_in": "r²SCAN+rVV10", "before_relaxation": {"source": "a measured one from the Crystallography Open Database", "space_group": "P-1", "cell": {"a": 8.96, "b": 9.008, "c": 10.878, "alpha": 79.17, "beta": 65.86, "gamma": 86.93}, "sites": [["C", "2i", 0.0053, 0.3535, 0.1262], ["C", "2i", 0.0083, 0.7088, 0.3992], ["C", "2i", 0.0265, 0.4277, 0.7636], ["C", "2i", 0.0768, 0.4657, 0.1635], ["C", "2i", 0.0936, 0.8342, 0.544], ["C", "2i", 0.1021, 0.2418, 0.056], ["C", "2i", 0.1172, 0.8215, 0.4115], ["C", "2i", 0.1903, 0.9337, 0.5646], ["C", "2i", 0.1957, 0.4332, 0.7282], ["C", "2i", 0.2367, 0.9117, 0.3004], ["C", "2i", 0.2475, 0.4591, 0.13], ["C", "2i", 0.2607, 0.5501, 0.7655], ["C", "2i", 0.2652, 0.2403, 0.0261], ["C", "2i", 0.3065, 0.3238, 0.6639], ["C", "2i", 0.3099, 0.0223, 0.4533], ["C", "2i", 0.3326, 0.0119, 0.3215], ["C", "2i", 0.3384, 0.3498, 0.0636], ["C", "2i", 0.4304, 0.5631, 0.7295], ["C", "2i", 0.4678, 0.5401, 0.3378], ["C", "2i", 0.4687, 0.3369, 0.6322], ["H", "2i", 0.0109, 0.7743, 0.6206], ["H", "2i", 0.0538, 0.1687, 0.0301], ["H", "2i", 0.133, 0.736, 0.197], ["H", "2i", 0.1746, 0.9412, 0.655], ["H", "2i", 0.202, 0.722, 0.866], ["H", "2i", 0.2528, 0.9047, 0.2098], ["H", "2i", 0.2662, 0.2408, 0.6429], ["H", "2i", 0.2988, 0.5317, 0.1541], ["H", "2i", 0.3306, 0.1652, 0.9795], ["H", "2i", 0.3532, 0.5297, 0.3649], ["H", "2i", 0.3765, 0.0902, 0.4674], ["H", "2i", 0.414, 0.0735, 0.2453], ["H", "2i", 0.4524, 0.3469, 0.0422], ["H", "2i", 0.4594, 0.7372, 0.4106], ["H", "2i", 0.4732, 0.6433, 0.7522], ["O", "2i", 0.1032, 0.3602, 0.5015], ["N", "2i", 0.0461, 0.6861, 0.2677], ["N", "2i", 0.1582, 0.6488, 0.8374], ["Cl", "2i", 0.2815, 0.8551, 0.9662]]}}, "measured": ["Measured at 93 K: a = 8.960 Å, b = 9.008 Å, c = 10.878 Å, α = 79.17°, β = 65.86° and γ = 86.93° (Huang et al., Acta Crystallographica E, 2009; COD 2223757). The relaxed volume is 3.5% smaller. In the measured cell, the relaxed fractional coordinates put every atom but H within 0.09 Å of its measured place, and every H within 0.23 Å. A measured place of H is often rough, above all where it was found with X-rays, which hardly see H and put it too near the atom that it is bonded to."], "notes_on_the_results": {"notes": ["DFT reaches this structure both by itself and after a learned potential has taken the relaxation's first steps. No distortion of lower symmetry was looked for, except any that an order of spins or orbitals brings, so the crystal may be unstable against one.", "The strongest bonds, judged by their lengths, form separate C₂₀H₁₅ON₂ groups and single Cl atoms, and the shortest contact between those is H–Cl at 1.98 Å. Between atoms other than H it is O–O at 3.01 Å.", "No moments survive from a start with parallel spins.", "The band gap is direct, at the zone-boundary point k = (0.5, 0.5, 0.5). Here k is in the reciprocal axes of the conventional cell.", "In our tests on crystals of molecules, so narrow a gap in r²SCAN+rVV10 was typically 25 to 40% narrower than HSE06's, which may itself be too narrow."]}, "run_times": {"relaxation_and_ground_state": ["The learned potential PET-MAD, first guess at the structure, which DFT may not use (78 atoms): 92 s on 4 vCPUs (AMD EPYC).", "r²SCAN+rVV10 single point, 2 runs (78 atoms, 18 k-points, spin-polarised): 14 to 38 s each on 16 vCPUs.", "r²SCAN+rVV10 relaxation, 4 runs (78 atoms): from 19 s (18 k-points, 2 steps) to 33 s (18 k-points, 13 steps) on 16 vCPUs, summing to 1.8 min.", "r²SCAN+rVV10 single point with band energies, 2 runs (78 atoms, 18 k-points): 21 s (bands at 70 k-points) and 29 s (bands at 24 k-points) on 16 vCPUs.", "Together these used 63 vCPU-minutes."]}}